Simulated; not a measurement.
{"material": "amorphous C₃₈Si₃₈H₂₄ at 1.773 g/cm³", "nominal_atomic_percent": {"C": 38.0, "H": 24.0, "Si": 38.0}, "how_its_cells_were_made": "Learned potentials (NEPs) cooled 6 melts of about 120 atoms (starting temperature 3200 to 3800 K) at 7 to 130 K/ps, at the stated density. Of several coolings of each, the amorphous one of lowest energy was annealed by the learned potential PET-MAD. The amorphous ones were 6 from the NEP fitted to PBEsol. VASP, in r²SCAN+rVV10 without spin, then relaxed each glass's atoms at 0 K. Springs hindered gas molecules from forming while it was hot. The density is an input. So fast a quench leaves far more dangling bonds than a real film has, and the composition may really crystallise or unmix.", "cell": "Number 5 of 6. One cell's values scatter about the glass's.", "atoms_in_the_cell": {"C": 45, "H": 28, "Si": 45}, "structure": {"method": "A learned potential's quench, last relaxed in r²SCAN+rVV10 by our DFT code.", "cubic_cell_side_angstrom": 11.973, "positions_angstrom": {"C": [[5.52, 9.94, 8.39], [7.9, 1.7, 10.05], [6.96, 2.0, 4.25], [6.01, 11.95, 1.86], [0.34, 8.85, 3.88], [6.55, 2.33, 0.65], [0.57, 9.84, 10.06], [7.48, 6.81, 9.66], [7.03, 4.3, 8.46], [1.84, 6.69, 5.31], [10.88, 3.33, 3.66], [7.4, 8.76, 6.17], [0.82, 11.54, 5.5], [10.44, 8.15, 9.69], [10.42, 10.28, 5.59], [10.16, 11.49, 11.59], [10.66, 6.37, 5.13], [8.19, 4.6, 11.47], [7.27, 0.22, 10.51], [8.06, 7.48, 0.69], [7.87, 9.48, 10.23], [9.33, 1.76, 9.11], [9.12, 4.84, 2.39], [10.11, 4.87, 9.5], [7.74, 3.3, 4.72], [10.63, 5.94, 11.97], [9.18, 8.45, 3.4], [8.22, 11.13, 7.53], [11.84, 6.47, 2.72], [6.11, 9.08, 3.48], [7.57, 6.24, 4.88], [4.05, 9.15, 6.09], [9.73, 1.24, 5.6], [5.56, 11.4, 5.73], [8.61, 8.2, 7.13], [5.45, 6.72, 7.25], [10.76, 11.22, 3.03], [7.97, 11.07, 4.2], [0.53, 8.49, 6.94], [9.42, 4.21, 6.67], [9.99, 2.62, 0.11], [11.0, 8.85, 0.98], [8.33, 10.42, 1.29], [7.11, 1.85, 7.14], [8.82, 1.32, 2.39]], "H": [[1.37, 9.16, 10.41], [4.87, 6.51, 4.6], [3.34, 11.64, 7.53], [0.48, 6.29, 9.94], [4.96, 0.05, 2.18], [5.67, 8.09, 11.32], [1.11, 7.13, 0.34], [0.97, 11.92, 6.52], [3.76, 10.53, 3.62], [6.37, 4.81, 2.87], [1.67, 11.82, 4.89], [5.55, 8.45, 2.77], [1.21, 10.48, 1.77], [5.26, 2.2, 9.32], [0.16, 5.77, 7.41], [4.63, 2.01, 5.92], [5.51, 4.51, 5.71], [5.84, 3.15, 0.55], [2.53, 7.44, 2.68], [4.58, 0.57, 11.5], [11.82, 2.82, 3.9], [11.52, 2.94, 8.0], [1.01, 10.83, 9.95], [4.91, 9.54, 9.22], [10.7, 10.16, 8.14], [2.35, 5.73, 5.27], [4.96, 5.73, 9.72], [4.33, 6.63, 7.37]], "Si": [[11.02, 9.63, 11.2], [0.24, 9.7, 5.54], [1.38, 7.31, 3.62], [8.62, 8.13, 9.08], [9.66, 3.07, 5.15], [11.94, 9.91, 2.36], [5.99, 0.63, 0.01], [2.59, 7.87, 6.76], [4.77, 9.99, 4.58], [5.83, 5.97, 5.6], [7.67, 4.82, 3.61], [6.63, 2.51, 8.83], [9.77, 2.94, 2.1], [10.06, 1.21, 10.82], [7.15, 7.92, 11.16], [8.35, 10.82, 11.4], [11.03, 11.94, 4.94], [8.79, 5.86, 0.76], [10.81, 7.67, 3.82], [6.09, 5.92, 8.77], [9.09, 8.71, 1.5], [10.09, 4.33, 11.3], [7.26, 10.66, 5.9], [4.43, 10.73, 7.08], [9.65, 11.75, 1.62], [6.98, 10.55, 2.62], [11.73, 7.04, 0.97], [11.74, 8.96, 8.59], [7.07, 10.73, 9.1], [8.75, 0.92, 7.36], [5.93, 1.31, 5.71], [8.02, 2.83, 11.64], [0.21, 6.7, 6.24], [10.99, 6.41, 10.18], [6.92, 1.58, 2.34], [5.67, 8.53, 7.03], [9.5, 9.86, 7.05], [7.53, 8.07, 4.37], [9.54, 10.15, 4.01], [10.76, 5.18, 3.45], [7.63, 3.61, 6.69], [8.23, 5.14, 9.73], [10.19, 3.55, 8.27], [9.1, 6.2, 6.09], [8.45, 0.86, 4.2]]}}, "density": {"method": "It's an input.", "g_per_cm3": 1.77}, "pressure": {"method": "The static pressure at that density, in r²SCAN+rVV10 by our DFT code.", "known_error": "It was within 1.5 GPa of VASP's in 19 films. It depends on the quench, and isn't a prediction of a deposited film's stress.", "gpa": -3.8}, "thermal_conductivity": {"method": "Calculated by the harmonic theory of Allen and Feldman, in r²SCAN+rVV10 without spin, by our plane-wave PAW DFT code. That relaxed the cell's atoms again at its volume, to 0.003 eV/Å, and found its force constants by perturbation theory, at 500 eV and the k-point (¼, ¼, ¼). They were interpolated to 4×4×4 wavevectors, with the long-ranged forces of the Born charges. A mode's diffusivity sums its couplings to the others by the heat flux, and we gave that sum's delta function a Gaussian's standard deviation of 1.8 meV, which is four spacings of the lower half of the modes. The modes have Bose–Einstein statistics, and the structure is frozen at every temperature. Anharmonicity, the long free paths of sound waves, any electrons' heat and a film's interfaces are left out.", "known_error": "It failed its check, and can read far too low. For 17 films of silicon nitride, silicon and carbon at room temperature, it gave a median 0.7 of the measured value, and 0.4 to 1.0 for eight in ten. It told them apart no better than one constant does. Hydrogenated silicon came out at a third of the measured value, and a bulk diamond-like carbon at under a tenth. Three carbon films read 0.8 to 1.5 at room temperature, and 0.4 to 0.9 at 100 K.", "cautions": ["Some of these results are doubtful; see the notes after them."], "at_300_k_w_per_m_k": 0.659, "along_x_y_and_z_at_300_k_w_per_m_k": [0.211, 0.854, 0.913], "by_temperature_w_per_m_k": {"100 K": 0.309, "150 K": 0.441, "200 K": 0.537, "250 K": 0.607, "300 K": 0.659, "400 K": 0.728, "500 K": 0.769, "600 K": 0.795}, "notes_on_the_results": {"cautions": ["In this cell, halving or doubling the Gaussian changes the value at 300 K by 12%.", "In this cell, halving or doubling the Gaussian changes the value at 100 K by 27%."]}}, "dielectric_response": {"method": "Perturbation theory in r²SCAN+rVV10 by our DFT code, on a shifted 2×2×2 mesh, with the ions' part from the harmonic modes at Γ. One soft mode can dominate that part in a cell.", "known_error": "These weren't checked against measurements, and defect levels in a quenched cell's gap can inflate them. In 16 cells the electronic constant was a median 7% above that of a method in VASP, and the static one 11%.", "electronic_dielectric_constant": 4.4, "static_dielectric_constant": 6.38, "mean_born_charges_e": {"C": -2.0, "H": -0.27, "Si": 2.17}}, "notes_on_the_results": {"remarks": ["The cells that count have small voids, as 4% of their volume lies over 2.5 Å from any atom."]}, "run_times": ["r²SCAN+rVV10 relaxation, perturbation theory with a field and Allen–Feldman sums in our DFT code (118 atoms): 1,505 s on 16 vCPUs (AMD EPYC)."]}